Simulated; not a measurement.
{"formula": "Co2CrIn", "space_group": "Fm-3m", "property": "Bader charges", "method": {"name": "r²SCAN, with Bader's analysis of the density", "program": "our DFT code", "known_error": "In our tests on over 100 crystals, our DFT code's and VASP's mean charges of an element differed by 0.01 e in the median, and by about 0.3 e at most, in perchlorates, where our DFT code's match a calculation with all the electrons."}, "notes": ["A Bader charge is not an oxidation state: in a salt it's usually smaller, and in an alloy it also counts how the atoms share the space.", "Our own script averages the atoms' charges, and gives any maximum of the density on a bond between two like atoms of a non-metal or metalloid to those atoms.", "Electrons between the atoms, as in an electride, count as an atom's unless the density has a maximum there.", "The remaining notes are on the crystal's structure and ground state.", "r²SCAN puts the magnetic metals Cr, Fe and Co too low in energy beside many of their compounds, so one that has been made can seem unstable, most of all where that element is among its competing phases.", "r²SCAN can give a metal moments that are too large, or that the real one lacks, and can choose the wrong order."], "caution": "The crystal's structure or ground state is in some doubt; see the notes after the results.", "structure": {"cell": {"a": 6.023}, "sites": [["Co", "8c", 0.25, 0.25, 0.25], ["Cr", "4a", 0, 0, 0], ["In", "4b", 0.5, 0.5, 0.5]], "relaxed_in": "r²SCAN", "starting_structure": "a calculated one from the Materials Project"}, "values": {"mean_charges_e": {"Co": -0.43, "Cr": 0.66, "In": 0.19}, "mean_basin_volumes_Å3": {"Co": 13.7, "Cr": 11.5, "In": 15.7}}, "ground_state": {"method": "r²SCAN", "program": "our DFT code", "energy_above_hull_meV_per_atom": 209, "magnetic_order": "antiferromagnetic"}, "notes_on_the_results": {"notes": ["The remaining notes are on the crystal's structure and ground state.", "In its magnetic order, a distortion strains the crystal by up to 1.0% and shifts atoms by up to 0.04 Å, which is averaged out in the structure that is given."]}, "run_times": {"this_property": ["Our DFT code, r²SCAN single point with Bader charges (8 atoms, 2,048 k-points, spin-polarised): 24 s on 16 vCPUs (AMD EPYC)."]}}